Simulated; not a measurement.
{"property": "adsorption energy beyond DFT", "adsorbate": "HfCl4", "adsorbate_name": "hafnium tetrachloride", "adsorbate_formula": "Cl4Hf", "surface": "Ru(0001), with a quarter layer of O in hcp hollows (2×2)", "series": ["Adsorption of compounds of Hf on Ru(0001), with a quarter layer of O in hcp hollows (2×2), changing the ligands", "Adsorption of the compounds MCl4 on Ru(0001), with a quarter layer of O in hcp hollows (2×2), changing the central atom M", "Adsorption of HfCl4 on metals with adsorbed O, changing the metal, with its usual cover of O", "Adsorption of HfCl4 on the metals, nitrides and oxides that meet in selective deposition, changing the surface", "Adsorption of HfCl4 on Ru(0001), changing how the surface is ended"], "definition": "The energy of the slab with one adsorbate, less those of the relaxed clean slab and the free adsorbate, so that a negative one means binding. It has no zero-point, thermal or spin–orbit term.", "slab": "The slab was cut from the bulk crystal, with 4 atomic layers. The lowest 2 are held at the bulk's places. Its cell has 64 Ru and 4 O, and one adsorbate on one side, which is 0.99 per nm².", "structures": "A value beyond DFT is from single points on r²SCAN+rVV10's lattice and structures, and not at its own minimum. The structure with the adsorbate is the lowest found in which it stays whole, from poses that learned potentials proposed. Its Hf is bonded to 1 O of the surface; 2 of its Cl are each bonded to 1 Ru of the surface; 1 of its Cl is bonded to 2 Ru of the surface.", "methods": {"RPA": "Exact exchange and the RPA's correlation on PBEsol's orbitals, with PAW, cutoffs of 570 eV for the orbitals and 200 eV for the response, and the DFT code's own corrections for that cutoff and for the mesh. It takes the whole slab, without spin, in a cell 24 Å high, with a shifted 2×2 mesh, and the free adsorbate in a box. The slab has Fermi–Dirac smearing of 0.1 eV.", "the functionals": "Plane-wave PAW DFT, with a dipole correction and Gaussian smearing of 0.2 eV, extrapolated to none. r²SCAN+rVV10 relaxed the slabs at a cutoff of 570 eV with a shifted 2×2 mesh, and their energies are single points with a shifted 3×3 mesh. rev-vdW-DF2 and vdW-DF2 each relaxed the lowest structure and its references again, with no search of its own (so a looser form may be lower in it) and with the slab scaled to its own lattice, at 510 eV (570 for vdW-DF2). The free adsorbate is in a box, at Γ with 0.01 eV of smearing. The DFT code's cutoffs are the middle of a smooth edge, and its single points have its search for lower electronic states. The slab's runs have no spin."}, "known_errors": {"beyond DFT": "This sort of face and adsorbate is unchecked against measurements. Against 16 measured energies of NH₃ and small organic molecules on Cu, Ag, Au and Pt, RPA erred by 0.12 eV (18%) on average, and missed our marks for changes between like cases; r²SCAN+rVV10 erred by 0.22 eV (31%) in the same cases. In tests of convergence alone, a finer mesh or a higher response cutoff moved the RPA by 0.01 eV (1%) on average.", "the functionals": "This sort of face wasn't checked against measurements. On others r²SCAN+rVV10 mostly bound small adsorbates too strongly, with mean errors of 23% for atoms, radicals and CO on bare metals, 31% for other molecules there and 41% on bare conducting compounds. Against the RPA on its own structures, on Cu, Ru, Mo and TiN, r²SCAN+rVV10 bound molecules more strongly by 0.42 eV on average (44%, in 38 cases), and atoms and radicals by 0.45 eV (12%, in 17). rev-vdW-DF2 did so by 21% and 13%. In 70 random cases, two searches that were at least as thorough as this one differed by over 0.05 eV in five (by up to 1.2 eV, or about 50%), and in a sixth only one of them found a minimum with the molecule whole. So a lower structure is missed in a few per cent or more. In 25 cases, 1.3 to 2 times the area moved the energy by 0.02 eV on average (1%), and 0.19 at most. On ten metallic faces two more held layers moved CO's and O's energies by 0.06 eV on average (2%), and by 0.13 at most."}, "adsorption_energy_eV": {"RPA": -2.41, "r²SCAN+rVV10": -2.81, "rev-vdW-DF2": -2.34, "vdW-DF2": -1.65}, "agreement": "All the methods agree on the sign.", "structure": {"about": "In Å, from the slab's nearest atom, with z along the outward normal.", "cell_ang": [[10.788, 0.0, 0.0], [-5.394, 9.343, 0.0], [0.0, 0.0, 28.0]], "adsorbate": ["Hf 0.00 1.56 1.27", "Cl 0.00 4.02 1.11", "Cl -0.01 0.71 3.44", "Cl -2.52 1.54 1.09", "Cl 2.51 1.54 1.09"], "nearest_atoms_of_the_slab": ["O 0.00 0.00 0.00", "Ru 2.67 1.54 -1.39", "Ru -2.68 1.54 -1.39", "Ru 0.00 1.56 -1.47", "Ru 1.28 3.86 -1.33", "Ru -1.29 3.86 -1.33", "O 2.75 4.69 -0.25", "O -2.75 4.69 -0.25", "Ru -0.01 6.24 -1.43", "O -5.40 -0.02 -0.23", "Ru 1.40 -0.83 -1.37", "Ru -1.41 -0.83 -1.37", "Ru 3.96 -0.83 -1.35", "Ru -3.96 -0.84 -1.35", "Ru -4.14 3.84 -1.36", "Ru 4.14 3.84 -1.36", "Ru 5.39 1.63 -1.35"]}, "run_times": ["the RPA on PBEsol's orbitals, in the DFT code (73 atoms): 188 s on one H200.", "the RPA on PBEsol's orbitals, in the DFT code (68 atoms): 197 s on one H100.", "the RPA on PBEsol's orbitals, for the free adsorbate, in the DFT code (5 atoms): 23 s on one H100."]}